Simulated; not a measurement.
{"series": "Loss of X from ZrCp2X2 as a radical, in the gas", "what_changes": "the ligand X", "about": "These values are gathered from the members' own records, and the series may have further members that aren't given here. A pair of members is compared in the methods that have both. The methods disagree on it if two put it in opposite orders, each by more than any stated margin, and it's otherwise too close to tell if one is within that margin. Signs are counted likewise. A percentage is null where the mean size is within the margin. Agreement between methods doesn't show that they're right.", "quantities": [{"quantity": "the reaction's enthalpy at 298 K, in kJ/mol", "methods_and_checks": ["Single points, in Gaussian bases, on PBE0-D3(BJ) structures, with shared vibrational and spin–orbit terms. CCSD(T) is in a triple-zeta basis, with MP2's correction to quadruple zeta. A member may never have been made. The check that follows covers only the members that are marked as within it. On 30 measured transition metals' bond enthalpies (nearly all to F, Cl or methyl, and none of them to Zr or Hf), ωB97M-V is off by a mean of 18 kJ/mol (4.8%), and passes the marks that were set beforehand."], "members": [{"member": "ZrCp2H2 (X = H)", "ωB97M-V": 288.2, "PBE0-D3(BJ)": 276.4, "r²SCAN-D4": 281.4, "ωB97M(2)": 289.6, "CCSD(T)": 291.4}, {"member": "ZrCp2Me2 (X = Me)", "ωB97M-V": 261.9, "PBE0-D3(BJ)": 251.1, "r²SCAN-D4": 241.7, "ωB97M(2)": 264.2, "CCSD(T)": 260.7}, {"member": "ZrCp2Et2 (X = Et)", "ωB97M-V": 224.0, "PBE0-D3(BJ)": 208.1, "r²SCAN-D4": 197.7, "ωB97M(2)": 227.7, "CCSD(T)": 226.4}, {"member": "ZrCp2F2 (X = F)", "ωB97M-V": 578.2, "PBE0-D3(BJ)": 561.6, "r²SCAN-D4": 580.5, "ωB97M(2)": 576.7, "CCSD(T)": 574.9}, {"member": "ZrCp2Cl2 (X = Cl)", "ωB97M-V": 425.6, "PBE0-D3(BJ)": 420.7, "r²SCAN-D4": 426.3, "ωB97M(2)": 428.0, "CCSD(T)": 422.2}, {"member": "ZrCp2Br2 (X = Br)", "ωB97M-V": 349.2, "PBE0-D3(BJ)": 355.6, "r²SCAN-D4": 359.2, "ωB97M(2)": 364.6, "CCSD(T)": 363.4}, {"member": "ZrCp2I2 (X = I)", "ωB97M-V": 269.8, "PBE0-D3(BJ)": 281.8, "r²SCAN-D4": 277.2, "ωB97M(2)": 291.2, "CCSD(T)": 290.0}, {"member": "ZrCp2(NH2)2 (X = NH2, amido)", "ωB97M-V": 336.2, "PBE0-D3(BJ)": 321.7, "r²SCAN-D4": 319.9, "ωB97M(2)": 339.9, "CCSD(T)": 334.6}, {"member": "ZrCp2(NMe2)2 (X = NMe2, dimethylamido)", "ωB97M-V": 284.4, "PBE0-D3(BJ)": 270.2, "r²SCAN-D4": 265.4, "ωB97M(2)": 293.1}, {"member": "ZrCp2(NEtMe)2 (X = NEtMe, ethylmethylamido)", "ωB97M-V": 289.3, "PBE0-D3(BJ)": 273.6, "r²SCAN-D4": 268.2, "ωB97M(2)": 297.8}, {"member": "ZrCp2(NEt2)2 (X = NEt2, diethylamido)", "ωB97M-V": 277.6, "PBE0-D3(BJ)": 262.0, "r²SCAN-D4": 255.7, "ωB97M(2)": 285.2}, {"member": "ZrCp2(OH)2 (X = OH, hydroxo)", "ωB97M-V": 440.6, "PBE0-D3(BJ)": 425.4, "r²SCAN-D4": 434.9, "ωB97M(2)": 444.7, "CCSD(T)": 441.4}, {"member": "ZrCp2(OMe)2 (X = OMe, methoxo)", "ωB97M-V": 386.3, "PBE0-D3(BJ)": 369.0, "r²SCAN-D4": 372.6, "ωB97M(2)": 393.3, "CCSD(T)": 395.2}, {"member": "ZrCp2(OEt)2 (X = OEt, ethoxo)", "ωB97M-V": 391.9, "PBE0-D3(BJ)": 372.7, "r²SCAN-D4": 375.8, "ωB97M(2)": 399.8, "CCSD(T)": 403.1}, {"member": "ZrCp2(OiPr)2 (X = OiPr, isopropoxo)", "ωB97M-V": 402.8, "PBE0-D3(BJ)": 383.3, "r²SCAN-D4": 385.6, "ωB97M(2)": 409.5}, {"member": "ZrCp2(OtBu)2 (X = OtBu, tert-butoxo)", "ωB97M-V": 398.4, "PBE0-D3(BJ)": 379.1, "r²SCAN-D4": 378.8, "ωB97M(2)": 404.0}], "agreement": {"margin": 4.0, "all methods": {"on_each_member's_sign": {"agree": 16, "disagree": 0}, "on_each_pair's_order": {"agree": 111, "disagree": 5, "too_close_to_tell": 4}}, "PBE0-D3(BJ) against ωB97M-V": {"on_each_member's_sign": {"agree": 16, "disagree": 0}, "on_each_pair's_order": {"agree": 112, "disagree": 4, "too_close_to_tell": 4}, "mean_difference": -12.0, "mean_absolute_difference_as_percent_of_the_mean_size": 4.1, "mean_absolute_difference_in_changes_between_members_as_percent_of_their_mean_size": 8.8}, "r²SCAN-D4 against ωB97M-V": {"on_each_member's_sign": {"agree": 16, "disagree": 0}, "on_each_pair's_order": {"agree": 112, "disagree": 3, "too_close_to_tell": 5}, "mean_difference": -11.5, "mean_absolute_difference_as_percent_of_the_mean_size": 4.0, "mean_absolute_difference_in_changes_between_members_as_percent_of_their_mean_size": 12.7}, "ωB97M(2) against ωB97M-V": {"on_each_member's_sign": {"agree": 16, "disagree": 0}, "on_each_pair's_order": {"agree": 115, "disagree": 1, "too_close_to_tell": 4}, "mean_difference": 6.56, "mean_absolute_difference_as_percent_of_the_mean_size": 1.9, "mean_absolute_difference_in_changes_between_members_as_percent_of_their_mean_size": 5.9}, "CCSD(T) against ωB97M-V": {"on_each_member's_sign": {"agree": 11, "disagree": 0}, "on_each_pair's_order": {"agree": 54, "disagree": 0, "too_close_to_tell": 1}, "mean_difference": 4.67, "mean_absolute_difference_as_percent_of_the_mean_size": 1.8, "mean_absolute_difference_in_changes_between_members_as_percent_of_their_mean_size": 7.8}}}, {"quantity": "the length of the bond that breaks, in Å", "methods_and_checks": ["Relaxed in PBE0-D3(BJ), in the DFT code. On 33 measured gas-phase bond lengths, PBE0-D3(BJ) is off by a mean of 0.009 Å (0.5%), and passes the marks that were set beforehand."], "members": [{"member": "ZrCp2H2 (X = H)", "PBE0-D3(BJ)": 1.861}, {"member": "ZrCp2Me2 (X = Me)", "PBE0-D3(BJ)": 2.269}, {"member": "ZrCp2Et2 (X = Et)", "PBE0-D3(BJ)": 2.277}, {"member": "ZrCp2F2 (X = F)", "PBE0-D3(BJ)": 1.937}, {"member": "ZrCp2Cl2 (X = Cl)", "PBE0-D3(BJ)": 2.417}, {"member": "ZrCp2Br2 (X = Br)", "PBE0-D3(BJ)": 2.581}, {"member": "ZrCp2I2 (X = I)", "PBE0-D3(BJ)": 2.815}, {"member": "ZrCp2(NH2)2 (X = NH2, amido)", "PBE0-D3(BJ)": 2.08}, {"member": "ZrCp2(NMe2)2 (X = NMe2, dimethylamido)", "PBE0-D3(BJ)": 2.088}, {"member": "ZrCp2(NEtMe)2 (X = NEtMe, ethylmethylamido)", "PBE0-D3(BJ)": 2.089}, {"member": "ZrCp2(NEt2)2 (X = NEt2, diethylamido)", "PBE0-D3(BJ)": 2.097}, {"member": "ZrCp2(OH)2 (X = OH, hydroxo)", "PBE0-D3(BJ)": 1.99}, {"member": "ZrCp2(OMe)2 (X = OMe, methoxo)", "PBE0-D3(BJ)": 1.948}, {"member": "ZrCp2(OEt)2 (X = OEt, ethoxo)", "PBE0-D3(BJ)": 1.958}, {"member": "ZrCp2(OiPr)2 (X = OiPr, isopropoxo)", "PBE0-D3(BJ)": 1.955}, {"member": "ZrCp2(OtBu)2 (X = OtBu, tert-butoxo)", "PBE0-D3(BJ)": 1.933}]}]}